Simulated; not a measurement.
{"formula": "Ca3As2P", "space_group": "P-62m", "property": "electronic permittivity and Born charges", "method": {"name": "HSE06 perturbation theory, with the ions held, on the structure from r²SCAN+rVV10", "program": "dft", "known_error": "In our tests of HSE06 on 19 crystals without moments, the electronic permittivity was typically 2% from the measured one, and at worst 35% too low."}, "notes": ["The indices and the reflectance, at normal incidence, hold well below the gap and above the vibrations, and the polarisability is by Clausius and Mossotti's relation. A single permittivity is a mean over directions, and the single index and the reflectance follow from the mean electronic permittivity. The principal indices are listed lowest first, and the birefringence is their spread.", "Tensors have x along a and y in the plane of a and b, and a Born tensor is that of the atom at its site's listed position, with a row for each direction of the field. An element's sites are numbered in the structure's order.", "The structure's stability wasn't tested in HSE06."], "caution": "Some of these results are doubtful; see the notes after them.", "values": {"electronic_permittivity": 8.03, "refractive_index": 2.83, "principal_refractive_indices": [2.472, 2.472, 3.444], "birefringence": 0.972, "reflectance_below_the_gap": 0.229, "electronic_polarisability_Å3_per_formula_unit": 25.4, "electronic_permittivity_tensor": [[6.11, 0, 0], [0, 6.11, 0], [0, 0, 11.9]], "born_charges_e": [{"site": "Ca1", "mean": 1.94, "tensor": [[2.08, 0, 0], [0, 2.04, 0], [0, 0, 1.68]]}, {"site": "Ca2", "mean": 2.14, "tensor": [[2.04, 0, 0], [0, 2.11, 0], [0, 0, 2.28]]}, {"site": "As", "mean": -2.0, "tensor": [[-2.02, 0.01, 0], [-0.01, -2.02, 0], [0, 0, -1.95]]}, {"site": "P", "mean": -2.12, "tensor": [[-2.17, 0, 0], [0, -2.17, 0], [0, 0, -2.04]]}]}, "structure": {"cell": {"a": 7.751, "c": 5.824}, "sites": [["Ca", "3f", 0.3063, 0, 0], ["Ca", "3g", 0.6519, 0, 0.5], ["As", "4h", "1/3", "2/3", 0.2181], ["P", "2e", 0, 0, 0.3051]], "relaxed_in": "r²SCAN+rVV10", "starting_structure": "a calculated one, made by putting other elements into a structure from the Materials Project or the Crystallography Open Database and relaxing it with the learned potential PET-OMat"}, "ground_state": {"method": "r²SCAN+rVV10", "program": "dft", "energy_above_hull_meV_per_atom": 0, "magnetic_order": "none"}, "notes_on_the_results": {"notes": ["The field's first k-mesh was too coarse, so HSE06's response is from a finer one. The DFT code puts the error of ε∞ from its k-points at 0.3, or 3.7% of its mean, which is within the 5% that we allow.", "Where the gap without exact exchange is narrow or closed, as it is here, HSE06's electronic permittivity can be far off.", "The remaining notes are on the crystal's structure and ground state.", "In r²SCAN+rVV10, a gap as narrow as this crystal's is often half the real one, or less."]}, "run_times": {"this_property": ["HSE06 single point (12 atoms, 36 k-points): 20 s on 16 vCPUs (AMD EPYC).", "HSE06 DFPT permittivity and Born charges with their ground state, 2 runs (12 atoms, 12-point k-mesh for the exact exchange in that response): 20 min (36 k-points, 8×8×8 k-mesh for the field's response in a reduced basis) and 33 min (150 k-points, 10×10×10 k-mesh for the field's response in a reduced basis) on 32 vCPUs (AMD EPYC).", "Together these used 29 vCPU-hours."]}}